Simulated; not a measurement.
{"formula": "SrYB12", "space_group": "Fm-3m", "property": "electric field gradients and quadrupole couplings", "method": {"name": "r²SCAN", "program": "dft", "known_error": "In our tests on 74 crystals, 83 quadrupole couplings of various elements lay typically 10% from the measured ones, and within 25% four times in five, though small ones can be far off."}, "notes": ["The gradients are for atoms at rest. Vzz is the tensor's principal value of largest size. A coupling is the size of eQVzz/h, for the isotope's tabulated quadrupole moment Q (Stone, IAEA, INDC(NDS)-0833, 2021)."], "structure": {"cell": {"a": 8.266}, "sites": [["Sr", "4a", 0, 0, 0], ["Y", "4b", 0.5, 0.5, 0.5], ["B", "48g", 0.1003, 0.25, 0.25]], "relaxed_in": "r²SCAN", "starting_structure": "a calculated one from the Alexandria database"}, "values": {"sites": {"Sr": {"Vzz_1e21_V_per_m2": 0.0}, "Y": {"Vzz_1e21_V_per_m2": 0.0}, "B": {"Vzz_1e21_V_per_m2": -1.16, "asymmetry": 0.14, "Vzz_axis": "along ⟨100⟩ (towards a neighbouring B)", "isotope": "11B", "quadrupole_coupling_size_MHz": 1.14, "highest_NQR_line_MHz": 0.571}}}, "ground_state": {"method": "r²SCAN", "program": "dft", "energy_above_hull_meV_per_atom": 2, "magnetic_order": "none"}, "notes_on_the_results": {"notes": ["Among the atoms of B, Vzz lies along 3 different directions.", "By Löwdin's projections, B's p orbital along the axis of Vzz holds 0.92 electrons, and the two across it 0.79 each on average. These counts move charge from anions to cations, so they compare only between sites with like neighbours, and to about 0.03 electron. In our tests an imbalance of under 0.2 electron followed the gradient poorly."]}, "run_times": {"this_property": ["r²SCAN single point with electric field gradients, 2 runs (14 atoms): 4 s (9×9×9 k-mesh) and 8 s (11×11×11 k-mesh) on 4 vCPUs (AMD EPYC).", "r²SCAN single point (14 atoms, 9×9×9 k-mesh): 8 s on 4 vCPUs (AMD EPYC).", "Together these used 80 vCPU-seconds."]}}